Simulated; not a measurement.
{"series": "the step X–Y + HF → X–F + H–Y (X and Y are the bond's own atoms), at the bonds of one interface in a stack of SiO₂ on strained Si₀.₇₅Ge₀.₂₅(001), at interface 1, strained Si₀.₇₅Ge₀.₂₅(001) under SiO₂", "what_changes": "the bond", "about": "These values are gathered from the members' own records, and the series may have further members that aren't given here. A pair of members is compared in the methods that have both. The methods disagree on it if two put it in opposite orders, each by more than any stated margin, and it's otherwise too close to tell if one is within that margin. Signs are counted likewise. A percentage is null where the mean size is within the margin. Agreement between methods doesn't show that they're right.", "quantities": [{"quantity": "the barrier from the start, in eV", "methods_and_checks": ["Plane-wave PAW DFT, with waves that fade out about a cutoff of 510 eV and end at 561, the one k-point (¼, ¼, ¼) and 0.01 eV of Gaussian smearing. A learned potential proposed each route, and r²SCAN and HSE06 each relaxed its ends and its elastic band, unless a member's note says otherwise. The other hybrids are single points on HSE06's path, and the other functionals on r²SCAN's. Each member has its own lowest route, so the partner atoms can differ, as well as what the series changes. A route has a start and an end. Each is this route's own local minimum, with the reactants or the products side by side, and their lowest form can lie well under it. Against 10 measured activation energies of H₂'s reaction with dangling bonds and of the H's loss, with zero-point terms, HSE06 was 0.35 eV off on average (16% of their size). That missed our marks, but beat predicting no change between like cases. The others' mean misses were: HISS 0.36 eV (17%), r²SCAN 0.39 eV (18%). At the Si and Ge of a channel, its barriers counted from H₂ in the gas were on average 0.33 eV too low (21%), and its energies to free an H atom 0.48 eV too high (18%). Some of the measured barriers count from H₂ dissolved in the oxide, which could move that first error by 0.1 eV (6%) either way. Those are all in Si, SiGe, SiC or SiO₂, and no other material's, passivant's or step's energy was checked. On SiO₂ on strained Si₀.₇₅Ge₀.₂₅(001): The disorder of so small a cell leaves a built-in field of about 0.5 V/nm in the film, in HSE06, which shifts its levels with depth. The alloy's order has two planes of pure Si and two of half Ge in turn, which a trend with depth will follow. The three planes beside interface 2 have no Ge."], "members": [{"member": "one of the stack's own Si–O bonds, at Si104–O144, 0.6 Å into the Si₀.₇₅Ge₀.₂₅ from interface 1, strained Si₀.₇₅Ge₀.₂₅(001) under SiO₂", "HSE06": 1.02, "HISS": 1.08, "r²SCAN": 1.04, "r²SCAN+rVV10": 1.05, "RPBE": 0.96}, {"member": "one of the stack's own Si–O bonds, at Si131–O190, 0.8 Å into the amorphous SiO₂ from interface 1, strained Si₀.₇₅Ge₀.₂₅(001) under SiO₂", "HSE06": 1.69, "HISS": 1.78, "r²SCAN": 1.71, "r²SCAN+rVV10": 1.72, "RPBE": 1.64}], "agreement": {"margin": 0.05, "all methods": {"on_each_member's_sign": {"agree": 2, "disagree": 0}, "on_each_pair's_order": {"agree": 1, "disagree": 0}}, "HISS against HSE06": {"on_each_member's_sign": {"agree": 2, "disagree": 0}, "on_each_pair's_order": {"agree": 1, "disagree": 0}, "mean_difference": 0.075, "mean_absolute_difference_as_percent_of_the_mean_size": 5.5, "mean_absolute_difference_in_changes_between_members_as_percent_of_their_mean_size": 4.5}, "r²SCAN against HSE06": {"on_each_member's_sign": {"agree": 2, "disagree": 0}, "on_each_pair's_order": {"agree": 1, "disagree": 0}, "mean_difference": 0.02, "mean_absolute_difference_as_percent_of_the_mean_size": 1.5, "mean_absolute_difference_in_changes_between_members_as_percent_of_their_mean_size": 0.0}, "r²SCAN+rVV10 against HSE06": {"on_each_member's_sign": {"agree": 2, "disagree": 0}, "on_each_pair's_order": {"agree": 1, "disagree": 0}, "mean_difference": 0.03, "mean_absolute_difference_as_percent_of_the_mean_size": 2.2, "mean_absolute_difference_in_changes_between_members_as_percent_of_their_mean_size": 0.0}, "RPBE against HSE06": {"on_each_member's_sign": {"agree": 2, "disagree": 0}, "on_each_pair's_order": {"agree": 1, "disagree": 0}, "mean_difference": -0.055, "mean_absolute_difference_as_percent_of_the_mean_size": 4.1, "mean_absolute_difference_in_changes_between_members_as_percent_of_their_mean_size": 1.5}}}, {"quantity": "the reverse barrier, in eV", "methods_and_checks": ["Plane-wave PAW DFT, with waves that fade out about a cutoff of 510 eV and end at 561, the one k-point (¼, ¼, ¼) and 0.01 eV of Gaussian smearing. A learned potential proposed each route, and r²SCAN and HSE06 each relaxed its ends and its elastic band, unless a member's note says otherwise. The other hybrids are single points on HSE06's path, and the other functionals on r²SCAN's. Each member has its own lowest route, so the partner atoms can differ, as well as what the series changes. A route has a start and an end. Each is this route's own local minimum, with the reactants or the products side by side, and their lowest form can lie well under it. Against 10 measured activation energies of H₂'s reaction with dangling bonds and of the H's loss, with zero-point terms, HSE06 was 0.35 eV off on average (16% of their size). That missed our marks, but beat predicting no change between like cases. The others' mean misses were: HISS 0.36 eV (17%), r²SCAN 0.39 eV (18%). At the Si and Ge of a channel, its barriers counted from H₂ in the gas were on average 0.33 eV too low (21%), and its energies to free an H atom 0.48 eV too high (18%). Some of the measured barriers count from H₂ dissolved in the oxide, which could move that first error by 0.1 eV (6%) either way. Those are all in Si, SiGe, SiC or SiO₂, and no other material's, passivant's or step's energy was checked. On SiO₂ on strained Si₀.₇₅Ge₀.₂₅(001): The disorder of so small a cell leaves a built-in field of about 0.5 V/nm in the film, in HSE06, which shifts its levels with depth. The alloy's order has two planes of pure Si and two of half Ge in turn, which a trend with depth will follow. The three planes beside interface 2 have no Ge."], "members": [{"member": "one of the stack's own Si–O bonds, at Si104–O144, 0.6 Å into the Si₀.₇₅Ge₀.₂₅ from interface 1, strained Si₀.₇₅Ge₀.₂₅(001) under SiO₂", "HSE06": 0.41, "HISS": 0.47, "r²SCAN": 0.36, "r²SCAN+rVV10": 0.36, "RPBE": 0.26}, {"member": "one of the stack's own Si–O bonds, at Si131–O190, 0.8 Å into the amorphous SiO₂ from interface 1, strained Si₀.₇₅Ge₀.₂₅(001) under SiO₂", "HSE06": 0.37, "HISS": 0.4, "r²SCAN": 0.38, "r²SCAN+rVV10": 0.4, "RPBE": 0.3}], "agreement": {"margin": 0.05, "all methods": {"on_each_member's_sign": {"agree": 2, "disagree": 0}, "on_each_pair's_order": {"agree": 0, "disagree": 0, "too_close_to_tell": 1}}, "HISS against HSE06": {"on_each_member's_sign": {"agree": 2, "disagree": 0}, "on_each_pair's_order": {"agree": 0, "disagree": 0, "too_close_to_tell": 1}, "mean_difference": 0.045, "mean_absolute_difference_as_percent_of_the_mean_size": 11.5, "mean_absolute_difference_in_changes_between_members_as_percent_of_their_mean_size": null}, "r²SCAN against HSE06": {"on_each_member's_sign": {"agree": 2, "disagree": 0}, "on_each_pair's_order": {"agree": 0, "disagree": 0, "too_close_to_tell": 1}, "mean_difference": -0.02, "mean_absolute_difference_as_percent_of_the_mean_size": 7.7, "mean_absolute_difference_in_changes_between_members_as_percent_of_their_mean_size": null}, "r²SCAN+rVV10 against HSE06": {"on_each_member's_sign": {"agree": 2, "disagree": 0}, "on_each_pair's_order": {"agree": 0, "disagree": 0, "too_close_to_tell": 1}, "mean_difference": -0.01, "mean_absolute_difference_as_percent_of_the_mean_size": 10.3, "mean_absolute_difference_in_changes_between_members_as_percent_of_their_mean_size": null}, "RPBE against HSE06": {"on_each_member's_sign": {"agree": 2, "disagree": 0}, "on_each_pair's_order": {"agree": 0, "disagree": 0, "too_close_to_tell": 1}, "mean_difference": -0.11, "mean_absolute_difference_as_percent_of_the_mean_size": 28.2, "mean_absolute_difference_in_changes_between_members_as_percent_of_their_mean_size": null}}}, {"quantity": "the reaction energy, in eV", "methods_and_checks": ["Plane-wave PAW DFT, with waves that fade out about a cutoff of 510 eV and end at 561, the one k-point (¼, ¼, ¼) and 0.01 eV of Gaussian smearing. A learned potential proposed each route, and r²SCAN and HSE06 each relaxed its ends and its elastic band, unless a member's note says otherwise. The other hybrids are single points on HSE06's path, and the other functionals on r²SCAN's. Each member has its own lowest route, so the partner atoms can differ, as well as what the series changes. A route has a start and an end. Each is this route's own local minimum, with the reactants or the products side by side, and their lowest form can lie well under it. Against 10 measured activation energies of H₂'s reaction with dangling bonds and of the H's loss, with zero-point terms, HSE06 was 0.35 eV off on average (16% of their size). That missed our marks, but beat predicting no change between like cases. The others' mean misses were: HISS 0.36 eV (17%), r²SCAN 0.39 eV (18%). At the Si and Ge of a channel, its barriers counted from H₂ in the gas were on average 0.33 eV too low (21%), and its energies to free an H atom 0.48 eV too high (18%). Some of the measured barriers count from H₂ dissolved in the oxide, which could move that first error by 0.1 eV (6%) either way. Those are all in Si, SiGe, SiC or SiO₂, and no other material's, passivant's or step's energy was checked. On SiO₂ on strained Si₀.₇₅Ge₀.₂₅(001): The disorder of so small a cell leaves a built-in field of about 0.5 V/nm in the film, in HSE06, which shifts its levels with depth. The alloy's order has two planes of pure Si and two of half Ge in turn, which a trend with depth will follow. The three planes beside interface 2 have no Ge."], "members": [{"member": "one of the stack's own Si–O bonds, at Si104–O144, 0.6 Å into the Si₀.₇₅Ge₀.₂₅ from interface 1, strained Si₀.₇₅Ge₀.₂₅(001) under SiO₂", "HSE06": 0.61, "HISS": 0.61, "r²SCAN": 0.68, "r²SCAN+rVV10": 0.69, "RPBE": 0.69}, {"member": "one of the stack's own Si–O bonds, at Si131–O190, 0.8 Å into the amorphous SiO₂ from interface 1, strained Si₀.₇₅Ge₀.₂₅(001) under SiO₂", "HSE06": 1.33, "HISS": 1.38, "r²SCAN": 1.33, "r²SCAN+rVV10": 1.32, "RPBE": 1.34}], "agreement": {"margin": 0.05, "all methods": {"on_each_member's_sign": {"agree": 2, "disagree": 0}, "on_each_pair's_order": {"agree": 1, "disagree": 0}}, "HISS against HSE06": {"on_each_member's_sign": {"agree": 2, "disagree": 0}, "on_each_pair's_order": {"agree": 1, "disagree": 0}, "mean_difference": 0.025, "mean_absolute_difference_as_percent_of_the_mean_size": 2.6, "mean_absolute_difference_in_changes_between_members_as_percent_of_their_mean_size": 6.9}, "r²SCAN against HSE06": {"on_each_member's_sign": {"agree": 2, "disagree": 0}, "on_each_pair's_order": {"agree": 1, "disagree": 0}, "mean_difference": 0.035, "mean_absolute_difference_as_percent_of_the_mean_size": 3.6, "mean_absolute_difference_in_changes_between_members_as_percent_of_their_mean_size": 9.7}, "r²SCAN+rVV10 against HSE06": {"on_each_member's_sign": {"agree": 2, "disagree": 0}, "on_each_pair's_order": {"agree": 1, "disagree": 0}, "mean_difference": 0.035, "mean_absolute_difference_as_percent_of_the_mean_size": 4.6, "mean_absolute_difference_in_changes_between_members_as_percent_of_their_mean_size": 12.5}, "RPBE against HSE06": {"on_each_member's_sign": {"agree": 2, "disagree": 0}, "on_each_pair's_order": {"agree": 1, "disagree": 0}, "mean_difference": 0.045, "mean_absolute_difference_as_percent_of_the_mean_size": 4.6, "mean_absolute_difference_in_changes_between_members_as_percent_of_their_mean_size": 9.7}}}, {"quantity": "the top's height over the separated reactants, with the site neutral, any molecule in the gas and any carrier at the band edge of Si₀.₇₅Ge₀.₂₅, in eV", "methods_and_checks": ["Plane-wave PAW DFT, with waves that fade out about a cutoff of 510 eV and end at 561, the one k-point (¼, ¼, ¼) and 0.01 eV of Gaussian smearing. A learned potential proposed each route, and r²SCAN and HSE06 each relaxed its ends and its elastic band, unless a member's note says otherwise. The other hybrids are single points on HSE06's path, and the other functionals on r²SCAN's. Each member has its own lowest route, so the partner atoms can differ, as well as what the series changes. A route has a start and an end. Each is this route's own local minimum, with the reactants or the products side by side, and their lowest form can lie well under it. Against 10 measured activation energies of H₂'s reaction with dangling bonds and of the H's loss, with zero-point terms, HSE06 was 0.35 eV off on average (16% of their size). That missed our marks, but beat predicting no change between like cases. The others' mean misses were: HISS 0.36 eV (17%), r²SCAN 0.39 eV (18%). At the Si and Ge of a channel, its barriers counted from H₂ in the gas were on average 0.33 eV too low (21%), and its energies to free an H atom 0.48 eV too high (18%). Some of the measured barriers count from H₂ dissolved in the oxide, which could move that first error by 0.1 eV (6%) either way. Those are all in Si, SiGe, SiC or SiO₂, and no other material's, passivant's or step's energy was checked. On SiO₂ on strained Si₀.₇₅Ge₀.₂₅(001): The disorder of so small a cell leaves a built-in field of about 0.5 V/nm in the film, in HSE06, which shifts its levels with depth. The alloy's order has two planes of pure Si and two of half Ge in turn, which a trend with depth will follow. The three planes beside interface 2 have no Ge."], "members": [{"member": "one of the stack's own Si–O bonds, at Si104–O144, 0.6 Å into the Si₀.₇₅Ge₀.₂₅ from interface 1, strained Si₀.₇₅Ge₀.₂₅(001) under SiO₂", "HSE06": 1.24, "HISS": 1.27, "r²SCAN": 1.01, "r²SCAN+rVV10": 0.83, "RPBE": 1.52}, {"member": "one of the stack's own Si–O bonds, at Si131–O190, 0.8 Å into the amorphous SiO₂ from interface 1, strained Si₀.₇₅Ge₀.₂₅(001) under SiO₂", "HSE06": 1.68, "HISS": 1.7, "r²SCAN": 1.51, "r²SCAN+rVV10": 1.36, "RPBE": 1.99}], "agreement": {"margin": 0.05, "all methods": {"on_each_member's_sign": {"agree": 2, "disagree": 0}, "on_each_pair's_order": {"agree": 1, "disagree": 0}}, "HISS against HSE06": {"on_each_member's_sign": {"agree": 2, "disagree": 0}, "on_each_pair's_order": {"agree": 1, "disagree": 0}, "mean_difference": 0.025, "mean_absolute_difference_as_percent_of_the_mean_size": 1.7, "mean_absolute_difference_in_changes_between_members_as_percent_of_their_mean_size": 2.3}, "r²SCAN against HSE06": {"on_each_member's_sign": {"agree": 2, "disagree": 0}, "on_each_pair's_order": {"agree": 1, "disagree": 0}, "mean_difference": -0.2, "mean_absolute_difference_as_percent_of_the_mean_size": 13.7, "mean_absolute_difference_in_changes_between_members_as_percent_of_their_mean_size": 13.6}, "r²SCAN+rVV10 against HSE06": {"on_each_member's_sign": {"agree": 2, "disagree": 0}, "on_each_pair's_order": {"agree": 1, "disagree": 0}, "mean_difference": -0.365, "mean_absolute_difference_as_percent_of_the_mean_size": 25.0, "mean_absolute_difference_in_changes_between_members_as_percent_of_their_mean_size": 20.5}, "RPBE against HSE06": {"on_each_member's_sign": {"agree": 2, "disagree": 0}, "on_each_pair's_order": {"agree": 1, "disagree": 0}, "mean_difference": 0.295, "mean_absolute_difference_as_percent_of_the_mean_size": 20.2, "mean_absolute_difference_in_changes_between_members_as_percent_of_their_mean_size": 6.8}}}]}